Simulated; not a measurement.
{"series": "on hydroxylated α-Al₂O₃(0001), with 15.3 bridging OH per nm²: Al(OMe)₃ monomer loses one OMe after another, the first as it arrives from the gas", "what_changes": "the number of ligands already lost", "about": "These values are gathered from the members' own records, and the series may have further members that aren't given here. A pair of members is compared in the methods that have both. The methods disagree on it if two put it in opposite orders, each by more than any stated margin, and it's otherwise too close to tell if one is within that margin. Signs are counted likewise. A percentage is null where the mean size is within the margin. Agreement between methods doesn't show that they're right.", "quantities": [{"quantity": "the barrier from the lowest earlier minimum on the surface to the saddle, in eV", "methods_and_checks": ["Plane-wave PAW DFT on slabs in VASP 6.6.1, with no zero-point terms. A learned potential proposed the structures, r²SCAN+rVV10 converged them, and any other method is a single point on those. This sort of step missed our check against measurements. Against 4 measured apparent activation energies, of silanes with silica's OH and of water with Al–CH₃, with zero-point terms added, r²SCAN+rVV10 was off by 0.27 eV on average (31% of their mean size), and too low in 2. On the same structures the error was 0.26 eV (30%) in HSE06-D3(BJ), 0.28 eV (33%) in rev-vdW-DF2, 0.48 eV (56%) in RPBE. Of 5 differences over 0.3 eV between those cases, r²SCAN+rVV10 had the right sign in 3, and was off by 0.45 eV (55%) on average. One reference was measured in supercritical CO₂, and one is our slope through two measured rates. No barrier of a metal precursor, or on a nitride, was checked. As a rough test of energies, one molecule's ligand exchanges in r²SCAN+rVV10 released this share of a whole cycle's measured heat, which includes the film's condensation: 72% for Al₂O₃. These checks, and any counts of repeated searches, are from calculations in our DFT code, another code. On our DFT code's structures for 81 cases, VASP's barriers and energies differed from that code's by a mean 0.016 eV in r²SCAN+rVV10 (1.4% of their mean size), by 0.009 eV or less in HSE06-D3(BJ) and RPBE (under 1%), and by 0.031 eV in rev-vdW-DF2 (3%). In the 38 quickest of 64 cases that were repeated whole, r²SCAN+rVV10's values differed by a median 0.013 eV (1%). But three of those searches ended with another path or site, and had values up to fourfold, or 1.5 eV, apart. RPBE has no dispersion term, so can put a state that dispersion binds, as it does a large adsorbed molecule, far too high. The methods' agreement is therefore also counted without it."], "members": [{"member": "0", "note": "Its own record lists a doubt. Its largest rise ends at a product far above its lowest.", "r²SCAN+rVV10": 0.34, "HSE06-D3(BJ)": 0.37, "rev-vdW-DF2": 0.25, "RPBE": 0.31}, {"member": "1", "r²SCAN+rVV10": 0.37, "HSE06-D3(BJ)": 0.38, "rev-vdW-DF2": 0.34, "RPBE": 0.37}], "agreement": {"margin": 0.03, "all methods but RPBE": {"on_each_member's_sign": {"agree": 2, "disagree": 0}, "on_each_pair's_order": {"agree": 0, "disagree": 0, "too_close_to_tell": 1}}, "all methods": {"on_each_member's_sign": {"agree": 2, "disagree": 0}, "on_each_pair's_order": {"agree": 0, "disagree": 0, "too_close_to_tell": 1}}, "HSE06-D3(BJ) against r²SCAN+rVV10": {"on_each_member's_sign": {"agree": 2, "disagree": 0}, "on_each_pair's_order": {"agree": 0, "disagree": 0, "too_close_to_tell": 1}, "mean_difference": 0.02, "mean_absolute_difference_as_percent_of_the_mean_size": 5.6, "mean_absolute_difference_in_changes_between_members_as_percent_of_their_mean_size": null}, "rev-vdW-DF2 against r²SCAN+rVV10": {"on_each_member's_sign": {"agree": 2, "disagree": 0}, "on_each_pair's_order": {"agree": 0, "disagree": 0, "too_close_to_tell": 1}, "mean_difference": -0.06, "mean_absolute_difference_as_percent_of_the_mean_size": 16.9, "mean_absolute_difference_in_changes_between_members_as_percent_of_their_mean_size": null}, "RPBE against r²SCAN+rVV10": {"on_each_member's_sign": {"agree": 2, "disagree": 0}, "on_each_pair's_order": {"agree": 0, "disagree": 0, "too_close_to_tell": 1}, "mean_difference": -0.015, "mean_absolute_difference_as_percent_of_the_mean_size": 4.2, "mean_absolute_difference_in_changes_between_members_as_percent_of_their_mean_size": null}}}, {"quantity": "the largest rise on the whole way from the reactants to the products, any desorption included, in eV", "methods_and_checks": ["Plane-wave PAW DFT on slabs in VASP 6.6.1, with no zero-point terms. A learned potential proposed the structures, r²SCAN+rVV10 converged them, and any other method is a single point on those. This sort of step missed our check against measurements. Against 4 measured apparent activation energies, of silanes with silica's OH and of water with Al–CH₃, with zero-point terms added, r²SCAN+rVV10 was off by 0.27 eV on average (31% of their mean size), and too low in 2. On the same structures the error was 0.26 eV (30%) in HSE06-D3(BJ), 0.28 eV (33%) in rev-vdW-DF2, 0.48 eV (56%) in RPBE. Of 5 differences over 0.3 eV between those cases, r²SCAN+rVV10 had the right sign in 3, and was off by 0.45 eV (55%) on average. One reference was measured in supercritical CO₂, and one is our slope through two measured rates. No barrier of a metal precursor, or on a nitride, was checked. As a rough test of energies, one molecule's ligand exchanges in r²SCAN+rVV10 released this share of a whole cycle's measured heat, which includes the film's condensation: 72% for Al₂O₃. These checks, and any counts of repeated searches, are from calculations in our DFT code, another code. On our DFT code's structures for 81 cases, VASP's barriers and energies differed from that code's by a mean 0.016 eV in r²SCAN+rVV10 (1.4% of their mean size), by 0.009 eV or less in HSE06-D3(BJ) and RPBE (under 1%), and by 0.031 eV in rev-vdW-DF2 (3%). In the 38 quickest of 64 cases that were repeated whole, r²SCAN+rVV10's values differed by a median 0.013 eV (1%). But three of those searches ended with another path or site, and had values up to fourfold, or 1.5 eV, apart. RPBE has no dispersion term, so can put a state that dispersion binds, as it does a large adsorbed molecule, far too high. The methods' agreement is therefore also counted without it."], "members": [{"member": "0", "note": "Its own record lists a doubt. Its largest rise ends at a product far above its lowest.", "r²SCAN+rVV10": 1.24, "HSE06-D3(BJ)": 1.17, "rev-vdW-DF2": 1.12, "RPBE": 0.63}, {"member": "1", "r²SCAN+rVV10": 0.75, "HSE06-D3(BJ)": 0.72, "rev-vdW-DF2": 0.7, "RPBE": 0.37}], "agreement": {"margin": 0.03, "all methods but RPBE": {"on_each_member's_sign": {"agree": 2, "disagree": 0}, "on_each_pair's_order": {"agree": 1, "disagree": 0}}, "all methods": {"on_each_member's_sign": {"agree": 2, "disagree": 0}, "on_each_pair's_order": {"agree": 1, "disagree": 0}}, "HSE06-D3(BJ) against r²SCAN+rVV10": {"on_each_member's_sign": {"agree": 2, "disagree": 0}, "on_each_pair's_order": {"agree": 1, "disagree": 0}, "mean_difference": -0.05, "mean_absolute_difference_as_percent_of_the_mean_size": 5.0, "mean_absolute_difference_in_changes_between_members_as_percent_of_their_mean_size": 8.2}, "rev-vdW-DF2 against r²SCAN+rVV10": {"on_each_member's_sign": {"agree": 2, "disagree": 0}, "on_each_pair's_order": {"agree": 1, "disagree": 0}, "mean_difference": -0.085, "mean_absolute_difference_as_percent_of_the_mean_size": 8.5, "mean_absolute_difference_in_changes_between_members_as_percent_of_their_mean_size": 14.3}, "RPBE against r²SCAN+rVV10": {"on_each_member's_sign": {"agree": 2, "disagree": 0}, "on_each_pair's_order": {"agree": 1, "disagree": 0}, "mean_difference": -0.495, "mean_absolute_difference_as_percent_of_the_mean_size": 49.7, "mean_absolute_difference_in_changes_between_members_as_percent_of_their_mean_size": 46.9}}}, {"quantity": "the reaction energy, in eV", "methods_and_checks": ["Plane-wave PAW DFT on slabs in VASP 6.6.1, with no zero-point terms. A learned potential proposed the structures, r²SCAN+rVV10 converged them, and any other method is a single point on those. This sort of step missed our check against measurements. Against 4 measured apparent activation energies, of silanes with silica's OH and of water with Al–CH₃, with zero-point terms added, r²SCAN+rVV10 was off by 0.27 eV on average (31% of their mean size), and too low in 2. On the same structures the error was 0.26 eV (30%) in HSE06-D3(BJ), 0.28 eV (33%) in rev-vdW-DF2, 0.48 eV (56%) in RPBE. Of 5 differences over 0.3 eV between those cases, r²SCAN+rVV10 had the right sign in 3, and was off by 0.45 eV (55%) on average. One reference was measured in supercritical CO₂, and one is our slope through two measured rates. No barrier of a metal precursor, or on a nitride, was checked. As a rough test of energies, one molecule's ligand exchanges in r²SCAN+rVV10 released this share of a whole cycle's measured heat, which includes the film's condensation: 72% for Al₂O₃. These checks, and any counts of repeated searches, are from calculations in our DFT code, another code. On our DFT code's structures for 81 cases, VASP's barriers and energies differed from that code's by a mean 0.016 eV in r²SCAN+rVV10 (1.4% of their mean size), by 0.009 eV or less in HSE06-D3(BJ) and RPBE (under 1%), and by 0.031 eV in rev-vdW-DF2 (3%). In the 38 quickest of 64 cases that were repeated whole, r²SCAN+rVV10's values differed by a median 0.013 eV (1%). But three of those searches ended with another path or site, and had values up to fourfold, or 1.5 eV, apart. RPBE has no dispersion term, so can put a state that dispersion binds, as it does a large adsorbed molecule, far too high. The methods' agreement is therefore also counted without it."], "members": [{"member": "0", "note": "Its own record lists a doubt. Its largest rise ends at a product far above its lowest.", "r²SCAN+rVV10": -2.02, "HSE06-D3(BJ)": -2.09, "rev-vdW-DF2": -1.85, "RPBE": -0.9}, {"member": "1", "r²SCAN+rVV10": 0.64, "HSE06-D3(BJ)": 0.51, "rev-vdW-DF2": 0.57, "RPBE": -0.12}], "agreement": {"margin": 0.03, "all methods but RPBE": {"on_each_member's_sign": {"agree": 2, "disagree": 0}, "on_each_pair's_order": {"agree": 1, "disagree": 0}}, "all methods": {"on_each_member's_sign": {"agree": 1, "disagree": 1}, "on_each_pair's_order": {"agree": 1, "disagree": 0}}, "HSE06-D3(BJ) against r²SCAN+rVV10": {"on_each_member's_sign": {"agree": 2, "disagree": 0}, "on_each_pair's_order": {"agree": 1, "disagree": 0}, "mean_difference": -0.1, "mean_absolute_difference_as_percent_of_the_mean_size": 7.5, "mean_absolute_difference_in_changes_between_members_as_percent_of_their_mean_size": 2.3}, "rev-vdW-DF2 against r²SCAN+rVV10": {"on_each_member's_sign": {"agree": 2, "disagree": 0}, "on_each_pair's_order": {"agree": 1, "disagree": 0}, "mean_difference": 0.05, "mean_absolute_difference_as_percent_of_the_mean_size": 9.0, "mean_absolute_difference_in_changes_between_members_as_percent_of_their_mean_size": 9.0}, "RPBE against r²SCAN+rVV10": {"on_each_member's_sign": {"agree": 1, "disagree": 1}, "on_each_pair's_order": {"agree": 1, "disagree": 0}, "mean_difference": 0.18, "mean_absolute_difference_as_percent_of_the_mean_size": 70.7, "mean_absolute_difference_in_changes_between_members_as_percent_of_their_mean_size": 70.7}}}]}